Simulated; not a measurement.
{"formula": "TlRu(SO4)2", "space_group": "R-3", "property": "effective masses", "method": {"name": "r²SCAN without spin–orbit coupling or phonons, as the bare bands' conductivity masses, averaged over each edge's carriers at 300 K", "program": "The DFT code and BoltzTraP2 26.3.1"}, "notes": ["A carrier's mass is the harmonic mean over directions.", "The distance to the next band is the least at one k-point, among the states within 0.1 eV of the edge.", "The masses are averaged over magnetic domains.", "Spin–orbit coupling on its heavy atoms can change the masses markedly.", "The moments are held in their order, which a real crystal may have lost at 300 K. Another order, even of nearly the same energy, can halve or double a heavy mass.", "Values are capped at 50 mₑ. A heavier mass is only rough, and the interpolation's noise can make it far too light.", "The remaining notes are on the crystal's structure and ground state.", "The magnetic orders were compared without spin–orbit coupling, which is strong on Ru, and can change which is lowest.", "r²SCAN can choose the wrong magnetic order, or give one to a crystal that really has none."], "caution": "Some of these results are doubtful; see the notes after them.", "structure": {"cell": {"a": 4.783, "c": 25.207}, "sites": [["Tl", "3a", 0, 0, 0], ["Ru", "3b", 0, 0, 0.5], ["S", "6c", 0, 0, 0.2345], ["O", "6c", 0, 0, 0.2922], ["O", "18f", 0.0162, 0.3027, 0.215]], "relaxed_in": "r²SCAN", "starting_structure": "a calculated one, made by putting other elements into a structure from the Materials Project or the Crystallography Open Database and relaxing it with the learned potential PET-OMat"}, "values": {"electron_mass_mₑ": "over 50", "electron_masses_by_direction_mₑ": {"in the ab plane": "over 50", "along c": "over 50"}, "electron_density_of_states_mass_mₑ": 18, "effective_density_of_conduction_states_at_300_K_per_cm3": 1.9e+21, "distance_to_the_next_conduction_band_of_its_spin_eV": 1.41, "hole_mass_mₑ": 15, "hole_masses_by_direction_mₑ": {"in the ab plane": 10, "along c": "over 50"}, "hole_density_of_states_mass_mₑ": 11, "effective_density_of_valence_states_at_300_K_per_cm3": 9.5e+20, "distance_to_the_next_valence_band_of_its_spin_eV": 0.01}, "ground_state": {"method": "r²SCAN", "program": "dft", "energy_above_hull_meV_per_atom": 0, "magnetic_order": "antiferromagnetic", "kind_of_order_is_decided_in_this_method": false}, "notes_on_the_results": {"notes": ["Electrons: 55 mₑ in the ab plane and 870 along c, with a harmonic mean of 79. Their density-of-states mass, with all bands and valleys, is 17.9 mₑ. At the edge's own wavevector, the next band of its spin lies 1.47 eV higher. Among the states within 0.1 eV of the edge, that vertical distance falls to about 1.41 eV.", "Holes: 10.3 mₑ in the ab plane and 100 along c, with a harmonic mean of 14.7. Their density-of-states mass, with all bands and valleys, is 11.3 mₑ. At the edge's own wavevector, the next band of its spin lies 0.14 eV lower. Among the states within 0.1 eV of the edge, that vertical distance falls to about 0.01 eV.", "The gap of these bands, 0.98 eV, is well under HSE06's, 2.68, so their edges may be other states than the real ones, or have other shapes.", "The magnetic cell is twice as large as the crystal's primitive cell. That folds the bands, so the next band can be the same one, brought from another wavevector.", "The remaining notes are on the crystal's structure and ground state.", "The magnetic order is undecided, since the lowest states are too close to rank with confidence.", "The gap depends on the order: in r²SCAN and on the same k-points, another state, with a net moment of 1.0 μB per formula unit, has a gap that is 0.11 eV narrower.", "Without a U, the gap in r²SCAN of a compound with moments on an open d shell can be several times too narrow."], "on_the_method": {"known_error": "We have no test on magnets or on bands as narrow as its electrons' and holes', whose masses depend strongly on the functional, and whose real carriers often hop as small polarons."}}, "run_times": {"this_property": ["r²SCAN single point with band energies, 4 runs (24 atoms, 128 k-points, spin-polarised): from 40 s (bands at 82 k-points) to 91 s (bands at 292 k-points) on 16 vCPUs, summing to 4.3 min.", "BoltzTraP2, band interpolation and Boltzmann transport (24 atoms, 8 bands, 334 irreducible k-points): 5 s on 4 vCPUs (Intel Xeon).", "Together these used 69 vCPU-minutes."]}}